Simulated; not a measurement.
{"formula": "Hf3SnO8", "space_group": "P2", "property": "doping limits", "method": {"name": "r²SCAN supercells of the charged native defects, at one k-point, corrected for their size, and set against HSE06's band edges", "program": "VASP 6.6.1, with our DFT code for the band edges and the permittivity, and pydefect 0.10.1 for the correction", "known_error": "Where two crystals' limits differed by 0.75 eV or more, the one with the lower value had reached the higher measured carrier density in 26 of 26 p-type pairs, mostly against three oxides, and 36 of 47 n-type ones, and in wide gaps the limits can be too hopeful by 0.7 eV or more."}, "notes": ["The limits are from vacancies of Hf, Sn and O; interstitial Hf, Sn and O; the antisites O on Hf, O on Sn, Hf on O, Sn on O and Sn on Hf. Of the sites of O, only three were calculated. Net charges are in brackets, with any spin. With its electrons paired, each is taken at its usual charges, or, if it has none, at growing charges of both signs, up to one that is too great for it, and beyond 4 only as far as its ions' full charges lead. Unpaired electrons are tried where one of those states has a level for them. A listed state needn't be the defect's stable one anywhere in the gap, and at a high charge may include carriers that the host traps beside it. The supercell has 96 atoms, and its images lie 11.3 Å apart. There, at one mean-value k-point, away from Γ, VASP relaxed 143 defect structures with PBEsol, and then, with r²SCAN, each defect's best at each charge that it held. A relaxation stops, often at its first step in the second functional, once it is predicted to gain under 4 meV more in the first or 8 meV in the second, and that gain is counted. One that runs out of steps may have up to 50 meV left. The size correction (after Kumagai and Oba) uses a static permittivity of 17 to 21 by axis.", "A limit is the Fermi level at which the first of these native defects costs nothing, and says nothing of whether a dopant dissolves or is shallow.", "The remaining notes are on the crystal's structure and ground state.", "The gap in r²SCAN is typically 20 to 30% too narrow, by our tests."], "structure": {"cell": {"a": 4.882, "b": 5.728, "c": 5.217, "beta": 90.51}, "sites": [["Hf", "1a", 0, 0, 0], ["Hf", "1b", 0, 0.6424, 0.5], ["Hf", "1c", 0.5, 0.4998, 0], ["Sn", "1d", 0.5, 0.1474, 0.5], ["O", "2e", 0.2208, 0.7115, 0.83], ["O", "2e", 0.231, 0.9239, 0.329], ["O", "2e", 0.2729, 0.4225, 0.3251], ["O", "2e", 0.2752, 0.2105, 0.8249]], "relaxed_in": "r²SCAN", "starting_structure": "a calculated one from the Materials Project"}, "values": {"host_band_gap_eV": 5.51, "p_type_limit_above_valence_band_eV": null, "n_type_limit_below_conduction_band_eV": null, "growth_for_these_limits": "the best for each doping"}, "ground_state": {"method": "r²SCAN", "program": "our DFT code", "energy_above_hull_meV_per_atom": 34, "magnetic_order": "none"}, "notes_on_the_results": {"notes": ["Aligned by the mean electrostatic potential, HSE06's valence-band top lies 0.75 eV below r²SCAN's, and its conduction-band bottom 0.34 eV above r²SCAN's, whose gap is 4.41 eV with the supercell's settings. These values leave out spin–orbit coupling, which hardly changes the ground state's gap. HSE06 can make a gap this wide too narrow, and both limits too hopeful. In our tests the limits were up to 0.7 eV too hopeful in main-group oxides and nitrides, and the gaps fell shortest in salts, while those of titanates and a tantalate were about right. The chemical potentials are bounded by the crystal's competing phases, calculated in our DFT code with r²SCAN at 0 K, and by O₂ at 1000 K and 1 bar, with free energies from CODATA and the NIST-JANAF tables. Any lower form of its own formula is ignored. These energies put the crystal 34 meV per atom above its competing phases of other formulas, so it is taken as level with them, which narrows the chemical potentials' range or fixes them.", "p-type limit: not settled, since the atoms didn't settle around one form of Sn on O (6+), which might pin first. The structures that did settle put it at 1.14 eV or more, counted from the valence-band top into the gap. With the Fermi level at that value, interstitial Sn (4+) costs nothing. This is with chemical potentials, counted from the elements at 0 K, of −9.21 eV for Hf, −3.41 eV for Sn and −1.10 eV for O, in equilibrium with O₂ gas at 1000 K and 1 bar, solid HfO₂ from the Materials Project and solid SnO₂ from the Materials Project.", "In that growth, with the Fermi level at the valence-band top, the formation energies, in the order in which the donors would pin it, are −4.56 eV for interstitial Sn (4+), −4.28 eV for interstitial Hf (4+), −1.93 eV for the O vacancy (2+), −3.88 eV for Sn on O (6+), −3.63 eV for Hf on O (6+), −2.72 eV for Sn on O (5+, spin 1/2), −2.27 eV for Hf on O (5+, spin 1/2), −1.77 eV for Sn on O (4+), −1.04 eV for interstitial Hf (3+, spin 1/2), −1.16 eV for Hf on O (4+), −0.24 eV for interstitial Sn (3+, spin 1/2), 1.01 eV for Sn on O (3+, spin 1/2), 2.29 eV for Hf on O (3+, spin 1/2), 0.88 eV for the O vacancy (+, spin 1/2), 3.28 eV for interstitial Sn (2+), 4.38 eV for Sn on O (2+), 6.64 eV for O on Sn (3+, spin 1/2), 7.11 eV for O on Hf (3+, spin 3/2), 6.11 eV for Hf on O (2+), 7.22 eV for O on Sn (2+, spin 1), 7.59 eV for O on Hf (2+, spin 1), 6.62 eV for interstitial Sn (+, spin 1/2), 8.14 eV for O on Sn (+, spin 1/2) and 8.27 eV for O on Hf (+, spin 1/2). Interstitial Sn (4+) has 6 O at 2.01 to 2.05 Å.", "n-type limit: not settled, since the atoms didn't settle around one form of O on Hf (6−), which might pin first. The structures that did settle put it at 0.83 eV or more, counted from the conduction-band bottom into the gap. With the Fermi level at that value, the Sn vacancy (4−) costs nothing. This is with chemical potentials, counted from the elements at 0 K, of −5.80 eV for Hf, 0.00 eV for Sn and −2.80 eV for O, in equilibrium with elemental Sn, solid HfO₂ from the Materials Project and solid SnO₂ from the Materials Project.", "In that growth, with the Fermi level at the conduction-band bottom, the formation energies, in the order in which the acceptors would pin it, are −3.33 eV for the Sn vacancy (4−), −4.08 eV for O on Sn (6−), −2.55 eV for the Hf vacancy (4−), −1.22 eV for interstitial O (2−), −1.16 eV for Sn on Hf (2−), −2.78 eV for O on Hf (6−), −1.73 eV for O on Sn (5−, spin 1/2), −0.05 eV for O on Hf (5−, spin 1/2), 0.61 eV for O on Sn (4−), 0.58 eV for the Sn vacancy (3−, spin 1/2), 1.35 eV for O on Hf (4−), 1.23 eV for the Hf vacancy (3−, spin 1/2), 4.84 eV for Sn on O (5−, spin 1/2), 3.58 eV for O on Sn (3−, spin 1/2), 5.22 eV for Sn on O (4−), 4.42 eV for O on Hf (3−, spin 1/2), 1.89 eV for interstitial O (−, spin 1/2), 6.09 eV for Sn on O (3−, spin 1/2), 6.25 eV for Sn on O (2−), 7.18 eV for O on Hf (2−), 7.22 eV for O on Sn (2−), 6.96 eV for Sn on O (−, spin 1/2), 10.18 eV for O on Sn (−, spin 1/2) and 10.77 eV for O on Hf (−, spin 1/2). Around the Sn vacancy (4−), its 6 nearest O (at first 2.03 to 2.13 Å away) move about 0.2 Å outwards.", "O on Hf (4+), O on Sn (4+) and Sn on O (7+) are left out, since each doesn't hold that charge here, and takes electrons from the valence band or from distant atoms. Hf on O (2−), Hf on O (−) and Sn on Hf (−) are left out, since each doesn't hold that charge here, and gives electrons to the conduction band or to distant atoms. Whether a defect holds a charge was tested only in PBEsol or r²SCAN, so a state that is left out might be held with the Fermi level between r²SCAN's band edge and HSE06's."]}, "run_times": {"this_property": ["Our DFT code, r²SCAN single point (12 atoms, 72 k-points): 16 s on 4 vCPUs (Intel Xeon Platinum 8488C).", "Our DFT code, HSE06 single point with band energies (12 atoms, 36 k-points, bands at 2 k-points): 48 s on 16 vCPUs (AMD EPYC).", "Our DFT code, r²SCAN single point with band energies (12 atoms, 128 k-points, bands at 4 k-points): 18 s on 4 vCPUs (Intel Xeon 6975P-C).", "Our DFT code, r²SCAN DFPT Γ-point phonons, permittivity and Born charges with their ground state (12 atoms, 72 k-points, further k-points of its own for the field's response): 28 s on 16 vCPUs (AMD EPYC).", "pydefect, finite-size charge corrections, 201 runs: 2 to 4 s each on 4 vCPUs, summing to 7.0 min.", "Its runs, timed or not, include those on the perfect crystal, and any on an element, but not those behind its hull of competing phases."]}}